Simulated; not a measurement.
{"material": "amorphous SiO₂/largely crystalline HfO₂ with an oxide layer of 75% Al and 25% V", "family": "dipole layers between amorphous silica and largely crystalline hafnia", "design": {"dopant": "V", "codopant": "Al", "share": 75}, "added_cations_1e14_per_cm2": {"Al": 5.44, "V": 1.81}, "method": "Learned potentials made this structure. NEP89 quenched the two films, and PET-MAD relaxed them, and then, with every mass set to 25 u, melted the middle of the stack at 5000 K, held it at 3200 K for 4.5 ps, cooled it to 1400 K in 9 ps and then to 100 K, and relaxed it. r²SCAN at 500 eV (PAW, Γ point, dipole correction) then relaxed it for up to 12 steps, towards 0.12 eV/Å. Atoms tagged 0 stayed where the potentials put them, and those tagged 2 moved as one body. The undoped stacks' and crystalline oxides' values were calculated beforehand in the DFT code, with the same PAW files. A threshold shift is the vacuum step of a blank, which is the same stack with a layer of HfO₂, less this stack's.", "check_against_measurements": "This method missed its check: for six elements, differences between mean shifts were 0.32 V off, where 0.25 was allowed and predicting no change gives 0.44. That supports a large change's direction, and not its size. The other quantities are unchecked. Measured with Al alone, in other stacks: +40 mV for each 10¹⁴/cm² (Suarez-Segovia et al., IEEE Electron Device Letters), and +0.12 V for 0.56 nm of its oxide (Zheng et al., IEEE Transactions on Electron Devices, 2022). No measured shift was compared for V.", "limits": "There is no silicon channel, gate metal or fixed charge, and the layer was put at the interface by hand. The potentials have no explicit long-range electrostatics. PET-MAD's energies favour large dipoles more than r²SCAN's do, so it probably exaggerates differences between layers. The slab's free faces can set its gap. The melt's height is fixed by an assumed volume for each oxide, which the added thickness mostly repeats.", "note": "This is one small glass. Its step scatters from glass to glass by 0.6 to 1.2 V, depending on the layer, so only the mean of many is a prediction. A state's shares are as the DFT code divides it among the atoms, and another division would give other shares.", "zero_of_the_shifts": "The blank only adds HfO₂ to HfO₂, which should shift nothing, yet its vacuum step lies 0.26 ± 0.05 V from that of the stack with no layer, for an unknown cause. So the zero of these shifts is unsure by about that much, and those from the blank were mostly more negative than the measured ones.", "threshold_shift_of_all_cells_V": {"mean": 0.284, "standard_error": 0.077, "cells": 127, "mean_from_the_stack_with_no_layer": 0.555}, "r2SCAN": {"vacuum_step_hafnia_less_silica_eV": -1.766, "slab_gap_eV": 1.642, "highest_filled_state_shares": {"O": 0.94, "Si": 0.0, "Hf": 0.02, "Al": 0.04, "V": 0.0}, "lowest_empty_state_shares": {"O": 0.27, "Si": 0.01, "Hf": 0.01, "Al": 0.0, "V": 0.71}, "threshold_shift_V": -0.075, "largest_force_left_eV_per_angstrom": 0.093, "dopants": {"Al": {"effective_coordination_number": 4.23, "oxygen_bond_angstrom": 1.812, "share_of_its_oxygens_on_Si": 0.32, "share_of_its_oxygens_on_Hf": 0.59}, "V": {"effective_coordination_number": 3.79, "oxygen_bond_angstrom": 1.734, "share_of_its_oxygens_on_Si": 0.5, "share_of_its_oxygens_on_Hf": 0.5}}, "Si_O_Si_bridges": 43, "oxygens_on_one_Si": 10, "O_O_bonds": 0}, "structure_from_the_learned_potentials": {"cell_angstrom": [10.5, 10.5, 29.0], "elements": "O Si O Si O O Si Si O Si O Si O O O O Si O O O O Si Si O O O Si O O O O O Si O O O O Si O O O O Si O O Si Si Si O O O Si O O Si O O O O O O Si Si O O O O O Si Si Si Si O Hf O O Hf O O O Hf Hf O O O Hf O Hf O Hf O O Hf O O O O Hf O O O O O Hf Hf O O Hf Hf O O Hf Hf O Hf O O Hf O O O O O O O O Hf O Hf O Hf O O O O O O Hf O O O Hf Hf Hf O Al Al O O O Al Al O O O O O O V O O O Al Al O V", "tags": "0011100001111100010101111001100101010111011010111111001101100000000000111122222221121211112122221211111121212222222221211112222111221212111121111111111111111111111111", "positions_angstrom": [[10.264, 2.8, 5.487], [2.263, 7.018, 7.031], [7.575, 5.871, 12.879], [5.736, 0.328, 12.576], [4.209, 8.694, 9.929], [3.798, 2.827, 8.276], [10.419, 5.594, 7.527], [8.931, 3.667, 5.996], [3.517, 6.931, 6.028], [3.01, 10.471, 13.637], [3.896, 0.756, 9.802], [3.607, 2.33, 9.783], [7.086, 3.642, 11.437], [4.556, 10.112, 13.415], [2.628, 7.058, 8.612], [5.298, 7.05, 7.852], [6.586, 6.3, 8.444], [7.065, 10.428, 13.404], [7.691, 7.498, 8.509], [8.54, 6.92, 10.829], [1.378, 5.684, 6.848], [8.098, 1.077, 13.827], [1.45, 1.4, 11.526], [9.146, 2.658, 10.06], [0.378, 0.434, 10.838], [4.754, 1.205, 6.335], [3.985, 2.627, 6.672], [5.955, 10.342, 11.044], [0.768, 2.128, 12.816], [5.816, 10.239, 8.305], [1.142, 0.468, 6.117], [2.249, 9.266, 14.303], [9.658, 3.0, 8.557], [2.135, 2.456, 10.503], [2.437, 2.69, 6.123], [2.632, 1.399, 14.574], [10.167, 6.987, 8.303], [7.031, 6.5, 11.398], [4.931, 4.619, 12.726], [5.514, 1.946, 12.684], [7.506, 3.908, 5.209], [1.603, 8.516, 10.585], [4.996, 10.078, 9.759], [3.308, 9.922, 7.427], [9.53, 4.218, 12.327], [5.055, 7.336, 6.265], [0.545, 9.571, 9.983], [9.033, 7.555, 9.388], [6.427, 5.821, 9.996], [8.563, 1.831, 12.507], [9.546, 9.003, 9.836], [5.534, 3.397, 11.908], [1.452, 8.335, 6.523], [1.031, 9.946, 8.524], [2.942, 7.672, 10.114], [4.678, 3.205, 10.566], [5.306, 8.948, 6.041], [3.232, 6.616, 11.275], [5.774, 7.247, 12.055], [5.923, 6.235, 5.399], [10.247, 4.506, 8.709], [1.723, 9.815, 7.102], [6.281, 4.722, 5.971], [6.855, 5.044, 7.46], [4.933, 3.802, 6.043], [8.547, 2.899, 7.378], [9.44, 5.187, 6.306], [0.447, 2.175, 7.972], [0.943, 2.064, 6.402], [4.836, 10.209, 7.0], [1.31, 2.46, 14.283], [8.604, 3.11, 11.532], [0.756, 5.263, 20.114], [0.747, 9.191, 18.387], [0.746, 6.364, 23.727], [0.74, 8.806, 23.789], [9.495, 2.418, 23.366], [2.491, 6.413, 21.769], [4.241, 6.363, 23.726], [2.492, 1.166, 21.785], [2.491, 7.659, 23.358], [2.713, 5.144, 15.697], [2.647, 9.945, 18.347], [9.492, 9.138, 21.976], [7.916, 7.672, 19.705], [5.994, 2.418, 23.366], [6.16, 5.091, 18.178], [4.468, 4.035, 18.217], [5.711, 10.34, 18.216], [2.563, 6.352, 19.665], [5.989, 6.417, 21.768], [6.073, 7.921, 18.037], [0.744, 5.0, 22.25], [2.492, 3.884, 21.969], [7.743, 8.806, 23.791], [0.743, 3.562, 23.785], [4.926, 0.95, 15.911], [9.492, 7.662, 23.359], [9.461, 10.032, 18.739], [4.186, 2.509, 19.462], [7.487, 10.448, 20.124], [0.916, 4.492, 16.737], [3.059, 5.428, 17.857], [9.62, 6.447, 19.555], [4.242, 10.252, 22.267], [0.853, 10.499, 20.13], [9.495, 6.414, 21.772], [7.812, 3.854, 18.458], [7.744, 10.254, 22.269], [5.994, 3.888, 21.971], [7.744, 1.12, 23.744], [2.493, 2.416, 23.367], [0.742, 10.252, 22.267], [9.496, 3.884, 21.967], [7.746, 5.0, 22.248], [0.746, 1.119, 23.743], [4.24, 8.804, 23.787], [9.588, 1.304, 19.683], [4.244, 1.118, 23.742], [1.543, 6.852, 15.884], [4.319, 5.192, 20.093], [3.757, 8.324, 16.591], [6.319, 2.488, 17.787], [5.994, 9.142, 21.979], [7.746, 3.563, 23.781], [5.993, 1.17, 21.785], [5.992, 7.66, 23.358], [0.2, 10.284, 16.585], [7.523, 9.277, 18.462], [10.026, 6.59, 14.143], [4.242, 5.0, 22.25], [2.491, 9.138, 21.976], [7.815, 5.166, 20.095], [9.493, 1.165, 21.786], [4.093, 7.716, 19.48], [7.741, 6.365, 23.722], [8.794, 4.746, 15.202], [2.557, 1.126, 19.516], [0.985, 7.686, 19.621], [9.425, 0.307, 14.45], [4.242, 3.561, 23.783], [10.192, 6.045, 16.257], [5.884, 1.26, 19.68], [6.032, 6.63, 19.588], [4.05, 3.645, 16.23], [6.512, 1.254, 16.432], [0.705, 2.829, 17.405], [9.926, 7.579, 17.63], [7.908, 0.06, 16.772], [9.397, 2.206, 17.584], [3.56, 1.907, 16.087], [4.349, 6.288, 12.59], [0.746, 2.39, 19.237], [0.311, 2.215, 15.555], [9.231, 5.177, 17.957], [7.612, 1.917, 15.134], [2.561, 0.439, 12.177], [4.252, 0.131, 20.242], [9.015, 5.35, 13.625], [2.38, 2.019, 17.427], [1.937, 3.923, 14.351], [3.569, 6.508, 14.292], [2.857, 7.931, 15.212], [4.378, 8.914, 18.079], [7.877, 2.456, 19.859], [9.496, 0.791, 16.114]]}, "structure_after_r2SCAN": {"cell_angstrom": [10.5, 10.5, 29.0], "elements": "O Si O Si O O Si Si O Si O Si O O O O Si O O O O Si Si O O O Si O O O O O Si O O O O Si O O O O Si O O Si Si Si O O O Si O O Si O O O O O O Si Si O O O O O Si Si Si Si O Hf O O Hf O O O Hf Hf O O O Hf O Hf O Hf O O Hf O O O O Hf O O O O O Hf Hf O O Hf Hf O O Hf Hf O Hf O O Hf O O O O O O O O Hf O Hf O Hf O O O O O O Hf O O O Hf Hf Hf O Al Al O O O Al Al O O O O O O V O O O Al Al O V", "tags": "0011100001111100010101111001100101010111011010111111001101100000000000111122222221121211112122221211111121212222222221211112222111221212111121111111111111111111111111", "positions_angstrom": [[10.264, 2.8, 5.487], [2.263, 7.018, 7.031], [7.854, 5.816, 12.875], [6.071, 0.22, 12.474], [4.265, 8.664, 9.955], [3.798, 2.827, 8.276], [10.419, 5.594, 7.527], [8.931, 3.667, 5.996], [3.517, 6.931, 6.028], [3.337, 10.293, 13.49], [3.999, 0.708, 9.825], [3.751, 2.285, 9.771], [7.302, 3.631, 11.463], [4.871, 9.951, 13.217], [2.628, 7.058, 8.612], [5.298, 7.05, 7.852], [6.586, 6.3, 8.444], [7.427, 10.298, 13.256], [7.691, 7.498, 8.509], [8.666, 6.841, 10.784], [1.378, 5.684, 6.848], [8.518, 0.89, 13.71], [1.643, 1.273, 11.486], [9.208, 2.568, 10.026], [0.481, 0.39, 10.844], [4.754, 1.205, 6.335], [3.985, 2.627, 6.672], [6.184, 10.263, 10.928], [1.071, 2.051, 12.788], [5.816, 10.239, 8.305], [1.142, 0.468, 6.117], [2.676, 9.11, 14.29], [9.658, 3.0, 8.557], [2.309, 2.396, 10.529], [2.437, 2.69, 6.123], [3.128, 1.268, 14.364], [10.167, 6.987, 8.303], [7.204, 6.388, 11.39], [5.112, 4.497, 12.643], [5.802, 1.829, 12.626], [7.506, 3.908, 5.209], [1.636, 8.454, 10.576], [5.084, 10.026, 9.76], [3.308, 9.922, 7.427], [9.8, 4.179, 12.188], [5.055, 7.336, 6.265], [0.582, 9.525, 9.981], [9.053, 7.558, 9.362], [6.523, 5.757, 9.988], [8.848, 1.782, 12.447], [9.566, 8.994, 9.853], [5.754, 3.281, 11.856], [1.452, 8.335, 6.523], [1.031, 9.946, 8.524], [2.993, 7.641, 10.101], [4.928, 3.073, 10.498], [5.306, 8.948, 6.041], [3.36, 6.549, 11.209], [5.965, 7.148, 12.049], [5.923, 6.235, 5.399], [10.247, 4.506, 8.709], [1.723, 9.815, 7.102], [6.281, 4.722, 5.971], [6.855, 5.044, 7.46], [4.933, 3.802, 6.043], [8.547, 2.899, 7.378], [9.44, 5.187, 6.306], [0.447, 2.175, 7.972], [0.943, 2.064, 6.402], [4.836, 10.209, 7.0], [1.821, 2.356, 14.15], [8.805, 3.064, 11.503], [1.535, 4.937, 19.831], [1.517, 8.916, 18.025], [1.553, 5.986, 23.42], [1.548, 8.428, 23.481], [10.303, 2.04, 23.059], [3.299, 6.035, 21.461], [5.048, 5.985, 23.418], [3.3, 0.787, 21.477], [3.299, 7.281, 23.05], [3.324, 4.96, 15.559], [3.406, 9.673, 17.983], [10.299, 8.76, 21.668], [8.654, 7.313, 19.541], [6.802, 2.039, 23.059], [6.909, 4.752, 17.89], [5.226, 3.675, 17.936], [6.555, 10.045, 17.8], [3.322, 6.036, 19.369], [6.796, 6.039, 21.46], [6.861, 7.598, 17.79], [1.552, 4.622, 21.943], [3.3, 3.505, 21.662], [8.551, 8.428, 23.483], [1.55, 3.184, 23.478], [5.503, 0.694, 15.68], [10.3, 7.283, 23.052], [10.279, 9.765, 18.468], [4.952, 2.155, 19.21], [8.274, 10.059, 19.798], [1.553, 4.321, 16.541], [3.807, 5.107, 17.619], [10.345, 6.113, 19.309], [5.05, 9.874, 21.959], [1.676, 10.128, 19.818], [10.303, 6.035, 21.464], [8.557, 3.489, 18.18], [8.551, 9.876, 21.962], [6.802, 3.51, 21.664], [8.551, 0.742, 23.436], [3.301, 2.037, 23.059], [1.55, 9.874, 21.96], [10.304, 3.506, 21.66], [8.554, 4.622, 21.941], [1.554, 0.74, 23.436], [5.048, 8.426, 23.48], [10.336, 1.004, 19.417], [5.051, 0.74, 23.435], [2.11, 6.762, 15.918], [5.098, 4.845, 19.79], [4.553, 7.999, 16.32], [6.998, 2.16, 17.589], [6.801, 8.764, 21.672], [8.554, 3.184, 23.474], [6.801, 0.791, 21.477], [6.799, 7.282, 23.05], [0.875, 10.049, 16.261], [8.429, 8.826, 18.164], [10.49, 6.463, 13.997], [5.05, 4.621, 21.942], [3.299, 8.76, 21.668], [8.588, 4.794, 19.818], [10.301, 0.786, 21.478], [4.854, 7.393, 19.183], [8.548, 5.987, 23.414], [9.256, 4.613, 15.056], [3.334, 0.804, 19.21], [1.71, 7.303, 19.116], [9.927, 0.132, 14.177], [5.05, 3.183, 23.475], [10.755, 5.892, 16.055], [6.679, 0.891, 19.39], [6.786, 6.273, 19.301], [4.72, 3.446, 15.921], [7.076, 0.788, 16.344], [1.387, 2.634, 17.218], [10.27, 7.424, 17.372], [8.677, -0.252, 16.545], [10.07, 1.987, 17.43], [4.2, 1.728, 15.785], [4.54, 6.161, 12.443], [1.499, 2.074, 19.017], [0.879, 2.049, 15.436], [9.935, 4.901, 17.719], [8.128, 1.636, 15.084], [2.701, 0.21, 12.089], [5.056, -0.27, 19.897], [9.362, 5.294, 13.507], [3.081, 1.848, 17.176], [2.498, 3.787, 14.185], [3.918, 6.368, 14.132], [3.403, 7.775, 15.105], [5.187, 8.605, 17.792], [8.593, 2.111, 19.625], [10.143, 0.55, 15.852]]}, "run_times": ["melt and quench of 2 cells with the learned potential PET-MAD, 64 runs (166 atoms): 2,394 to 5,449 s each on 4 vCPUs (AMD EPYC, Intel Xeon).", "r²SCAN relaxation, 128 runs (166 atoms): 111 to 646 s each on 16 vCPUs (AMD EPYC, Intel Xeon).", "HSE06 single point, 4 runs (166 atoms): 408 to 1,117 s each on 16 vCPUs (AMD EPYC, Intel Xeon)."]}